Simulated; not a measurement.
{"series": "Core levels after adsorption of Hacac on amorphous HfO₂", "what_changes": "how the surface is ended", "about": "These values are gathered from the members' own records, and the series may have further members that aren't given here. A pair of members is compared in the methods that have both. The methods disagree on it if two put it in opposite orders, each by more than any stated margin, and it's otherwise too close to tell if one is within that margin. Signs are counted likewise. A percentage is null where the mean size is within the margin. Agreement between methods doesn't show that they're right.", "quantities": [{"quantity": "O 1s binding energy from the clean face's vacuum level, in eV", "methods_and_checks": ["Plane-wave PAW DFT in VASP 6.6.1, as the difference of total energies with and without a core hole, corrected on a surface for the hole's periodic images. Each functional takes the same structure, which r²SCAN+rVV10 in our DFT code relaxed, mostly from a learned potential's proposal. Each element's binding energies are tied to one measured line, so the functionals' agreement on their size shows little, and it's their changes between members that test them. The runs have a frozen core, and on our test molecules r²SCAN's 2p shifts of Al, Si, P and S were on average 6 to 7% larger than all-electron PySCF's, by up to 0.6 eV, and some metals' were off by as large a share or more. A small shift whose initial- and final-state parts nearly cancel can be off by a larger one. A member with unlike atoms of an element gives the sort that its note names. Unless the quantity names an element, that atom can be of another element from one member to the next, as the one that binds comes first. Outside metals each face has its own zero, its vacuum level, so a change of binding energy between faces includes that of their potentials, and spectra wouldn't show it as it stands. Members can differ in their site and coverage, and their own records have the known errors."], "members": [{"member": "amorphous HfO₂ with 6.7 F per nm²", "note": "1s of O in Hacac, bonded to H and C, and to Hf of the surface; its sort is unchecked against measurements", "r²SCAN": 539.91, "HSE06": 539.93, "PBEsol": 539.82}, {"member": "amorphous HfO₂ with 6.7 OH per nm²", "note": "1s of O in Hacac, bonded to C, and to Hf of the surface; its sort is unchecked against measurements", "r²SCAN": 536.91, "HSE06": 536.9, "PBEsol": 536.92}]}, {"quantity": "shift from free Hacac's O bonded to H and C, in eV", "methods_and_checks": ["Plane-wave PAW DFT in VASP 6.6.1, as the difference of total energies with and without a core hole, corrected on a surface for the hole's periodic images. Each functional takes the same structure, which r²SCAN+rVV10 in our DFT code relaxed, mostly from a learned potential's proposal. Each element's binding energies are tied to one measured line, so the functionals' agreement on their size shows little, and it's their changes between members that test them. The runs have a frozen core, and on our test molecules r²SCAN's 2p shifts of Al, Si, P and S were on average 6 to 7% larger than all-electron PySCF's, by up to 0.6 eV, and some metals' were off by as large a share or more. A small shift whose initial- and final-state parts nearly cancel can be off by a larger one. A member with unlike atoms of an element gives the sort that its note names. Unless the quantity names an element, that atom can be of another element from one member to the next, as the one that binds comes first. Outside metals each face has its own zero, its vacuum level, so a change of binding energy between faces includes that of their potentials, and spectra wouldn't show it as it stands. Members can differ in their site and coverage, and their own records have the known errors."], "members": [{"member": "amorphous HfO₂ with 6.7 F per nm²", "note": "1s of O in Hacac, bonded to H and C, and to Hf of the surface; counted from free Hacac's O bonded to H and C; its sort is unchecked against measurements", "r²SCAN": 1.22, "HSE06": 1.27, "PBEsol": 1.1}, {"member": "amorphous HfO₂ with 6.7 OH per nm²", "note": "1s of O in Hacac, bonded to H and C; counted from free Hacac's O bonded to H and C; its sort is unchecked against measurements", "r²SCAN": -0.11, "HSE06": -0.08, "PBEsol": -0.24}], "agreement": {"margin": 0.1, "all methods": {"on_each_member's_sign": {"agree": 1, "disagree": 0, "too_close_to_tell": 1}, "on_each_pair's_order": {"agree": 1, "disagree": 0}}, "HSE06 against r²SCAN": {"on_each_member's_sign": {"agree": 1, "disagree": 0, "too_close_to_tell": 1}, "on_each_pair's_order": {"agree": 1, "disagree": 0}, "mean_difference": 0.04, "mean_absolute_difference_as_percent_of_the_mean_size": 6.0, "mean_absolute_difference_in_changes_between_members_as_percent_of_their_mean_size": 1.5}, "PBEsol against r²SCAN": {"on_each_member's_sign": {"agree": 2, "disagree": 0}, "on_each_pair's_order": {"agree": 1, "disagree": 0}, "mean_difference": -0.125, "mean_absolute_difference_as_percent_of_the_mean_size": 18.8, "mean_absolute_difference_in_changes_between_members_as_percent_of_their_mean_size": 0.8}}}, {"quantity": "C 1s binding energy from the clean face's vacuum level, in eV", "methods_and_checks": ["Plane-wave PAW DFT in VASP 6.6.1, as the difference of total energies with and without a core hole, corrected on a surface for the hole's periodic images. Each functional takes the same structure, which r²SCAN+rVV10 in our DFT code relaxed, mostly from a learned potential's proposal. Each element's binding energies are tied to one measured line, so the functionals' agreement on their size shows little, and it's their changes between members that test them. The runs have a frozen core, and on our test molecules r²SCAN's 2p shifts of Al, Si, P and S were on average 6 to 7% larger than all-electron PySCF's, by up to 0.6 eV, and some metals' were off by as large a share or more. A small shift whose initial- and final-state parts nearly cancel can be off by a larger one. A member with unlike atoms of an element gives the sort that its note names. Unless the quantity names an element, that atom can be of another element from one member to the next, as the one that binds comes first. Outside metals each face has its own zero, its vacuum level, so a change of binding energy between faces includes that of their potentials, and spectra wouldn't show it as it stands. Members can differ in their site and coverage, and their own records have the known errors."], "members": [{"member": "amorphous HfO₂ with 6.7 F per nm²", "note": "1s of C in Hacac, bonded to O and 2 C; its own record has a doubt; its sort is unchecked against measurements. Its energy was slow to settle, probably as electrons drifted into a level that the hole pulls down, so every functional's value may include some or all of that transfer. Its values, but for PBEsol's, are from a second start, which stops sooner, with less transfer of electrons, and where a transfer is real the first may be the better.", "HSE06": 293.82, "PBEsol": 293.47}, {"member": "amorphous HfO₂ with 6.7 OH per nm²", "note": "1s of C in Hacac, bonded to O and 2 C; its own record has a doubt; its sort is unchecked against measurements. Its energy was slow to settle, probably as electrons drifted into a level that the hole pulls down, so every functional's value may include some or all of that transfer. Its values, but for PBEsol's, are from a second start, which stops sooner, with less transfer of electrons, and where a transfer is real the first may be the better.", "HSE06": 292.59, "PBEsol": 292.12}]}, {"quantity": "shift from free Hacac's C bonded to O and 2 C, in eV", "methods_and_checks": ["Plane-wave PAW DFT in VASP 6.6.1, as the difference of total energies with and without a core hole, corrected on a surface for the hole's periodic images. Each functional takes the same structure, which r²SCAN+rVV10 in our DFT code relaxed, mostly from a learned potential's proposal. Each element's binding energies are tied to one measured line, so the functionals' agreement on their size shows little, and it's their changes between members that test them. The runs have a frozen core, and on our test molecules r²SCAN's 2p shifts of Al, Si, P and S were on average 6 to 7% larger than all-electron PySCF's, by up to 0.6 eV, and some metals' were off by as large a share or more. A small shift whose initial- and final-state parts nearly cancel can be off by a larger one. A member with unlike atoms of an element gives the sort that its note names. Unless the quantity names an element, that atom can be of another element from one member to the next, as the one that binds comes first. Outside metals each face has its own zero, its vacuum level, so a change of binding energy between faces includes that of their potentials, and spectra wouldn't show it as it stands. Members can differ in their site and coverage, and their own records have the known errors."], "members": [{"member": "amorphous HfO₂ with 6.7 F per nm²", "note": "1s of C in Hacac, bonded to O and 2 C; counted from free Hacac's C bonded to O and 2 C (the mean of 2 such atoms, at 292.87 eV in r²SCAN); its own record has a doubt; its sort is unchecked against measurements. Its energy was slow to settle, probably as electrons drifted into a level that the hole pulls down, so every functional's value may include some or all of that transfer. Its values, but for PBEsol's, are from a second start, which stops sooner, with less transfer of electrons, and where a transfer is real the first may be the better.", "HSE06": 0.77, "PBEsol": 0.62}, {"member": "amorphous HfO₂ with 6.7 OH per nm²", "note": "1s of C in Hacac, bonded to O and 2 C; counted from free Hacac's C bonded to O and 2 C (the mean of 2 such atoms, at 292.87 eV in r²SCAN); its own record has a doubt; its sort is unchecked against measurements. Its energy was slow to settle, probably as electrons drifted into a level that the hole pulls down, so every functional's value may include some or all of that transfer. Its values, but for PBEsol's, are from a second start, which stops sooner, with less transfer of electrons, and where a transfer is real the first may be the better.", "HSE06": -0.45, "PBEsol": -0.73}]}, {"quantity": "shift from free Hacac's O bonded to C, in eV", "methods_and_checks": ["Plane-wave PAW DFT in VASP 6.6.1, as the difference of total energies with and without a core hole, corrected on a surface for the hole's periodic images. Each functional takes the same structure, which r²SCAN+rVV10 in our DFT code relaxed, mostly from a learned potential's proposal. Each element's binding energies are tied to one measured line, so the functionals' agreement on their size shows little, and it's their changes between members that test them. The runs have a frozen core, and on our test molecules r²SCAN's 2p shifts of Al, Si, P and S were on average 6 to 7% larger than all-electron PySCF's, by up to 0.6 eV, and some metals' were off by as large a share or more. A small shift whose initial- and final-state parts nearly cancel can be off by a larger one. A member with unlike atoms of an element gives the sort that its note names. Unless the quantity names an element, that atom can be of another element from one member to the next, as the one that binds comes first. Outside metals each face has its own zero, its vacuum level, so a change of binding energy between faces includes that of their potentials, and spectra wouldn't show it as it stands. Members can differ in their site and coverage, and their own records have the known errors."], "members": [{"member": "amorphous HfO₂ with 6.7 F per nm²", "note": "1s of O in Hacac, bonded to C, and to Hf of the surface; counted from free Hacac's O bonded to C; its sort is unchecked against measurements", "r²SCAN": 1.19, "HSE06": 1.21, "PBEsol": 1.08}, {"member": "amorphous HfO₂ with 6.7 OH per nm²", "note": "1s of O in Hacac, bonded to C, and to Hf of the surface; counted from free Hacac's O bonded to C; its sort is unchecked against measurements", "r²SCAN": -0.3, "HSE06": -0.28, "PBEsol": -0.41}], "agreement": {"margin": 0.1, "all methods": {"on_each_member's_sign": {"agree": 2, "disagree": 0}, "on_each_pair's_order": {"agree": 1, "disagree": 0}}, "HSE06 against r²SCAN": {"on_each_member's_sign": {"agree": 2, "disagree": 0}, "on_each_pair's_order": {"agree": 1, "disagree": 0}, "mean_difference": 0.02, "mean_absolute_difference_as_percent_of_the_mean_size": 2.7, "mean_absolute_difference_in_changes_between_members_as_percent_of_their_mean_size": 0.0}, "PBEsol against r²SCAN": {"on_each_member's_sign": {"agree": 2, "disagree": 0}, "on_each_pair's_order": {"agree": 1, "disagree": 0}, "mean_difference": -0.11, "mean_absolute_difference_as_percent_of_the_mean_size": 14.8, "mean_absolute_difference_in_changes_between_members_as_percent_of_their_mean_size": 0.0}}}, {"quantity": "shift from free Hacac's C bonded to 3 H and C, in eV", "methods_and_checks": ["Plane-wave PAW DFT in VASP 6.6.1, as the difference of total energies with and without a core hole, corrected on a surface for the hole's periodic images. Each functional takes the same structure, which r²SCAN+rVV10 in our DFT code relaxed, mostly from a learned potential's proposal. Each element's binding energies are tied to one measured line, so the functionals' agreement on their size shows little, and it's their changes between members that test them. The runs have a frozen core, and on our test molecules r²SCAN's 2p shifts of Al, Si, P and S were on average 6 to 7% larger than all-electron PySCF's, by up to 0.6 eV, and some metals' were off by as large a share or more. A small shift whose initial- and final-state parts nearly cancel can be off by a larger one. A member with unlike atoms of an element gives the sort that its note names. Unless the quantity names an element, that atom can be of another element from one member to the next, as the one that binds comes first. Outside metals each face has its own zero, its vacuum level, so a change of binding energy between faces includes that of their potentials, and spectra wouldn't show it as it stands. Members can differ in their site and coverage, and their own records have the known errors."], "members": [{"member": "amorphous HfO₂ with 6.7 F per nm²", "note": "1s of C in Hacac, bonded to 3 H and C; counted from free Hacac's C bonded to 3 H and C (the one at 291.21 eV in r²SCAN, 1.49 Å from its heavy neighbour); its sort is unchecked against measurements. Of its like atoms that share a line, only the one with the hole gives the shift. They differ in the gas, so a step to another member can include a change of atom.", "r²SCAN": 0.3, "HSE06": 0.32, "PBEsol": 0.2}, {"member": "amorphous HfO₂ with 6.7 OH per nm²", "note": "1s of C in Hacac, bonded to 3 H and C; counted from free Hacac's C bonded to 3 H and C (the one at 290.88 eV in r²SCAN, 1.50 Å from its heavy neighbour); its sort is unchecked against measurements. Of its like atoms that share a line, only the one with the hole gives the shift. They differ in the gas, so a step to another member can include a change of atom.", "r²SCAN": -0.93, "HSE06": -0.91, "PBEsol": -1.03}], "agreement": {"margin": 0.1, "all methods": {"on_each_member's_sign": {"agree": 2, "disagree": 0}, "on_each_pair's_order": {"agree": 1, "disagree": 0}}, "HSE06 against r²SCAN": {"on_each_member's_sign": {"agree": 2, "disagree": 0}, "on_each_pair's_order": {"agree": 1, "disagree": 0}, "mean_difference": 0.02, "mean_absolute_difference_as_percent_of_the_mean_size": 3.3, "mean_absolute_difference_in_changes_between_members_as_percent_of_their_mean_size": 0.0}, "PBEsol against r²SCAN": {"on_each_member's_sign": {"agree": 2, "disagree": 0}, "on_each_pair's_order": {"agree": 1, "disagree": 0}, "mean_difference": -0.1, "mean_absolute_difference_as_percent_of_the_mean_size": 16.3, "mean_absolute_difference_in_changes_between_members_as_percent_of_their_mean_size": 0.0}}}, {"quantity": "shift from free Hacac's C bonded to H and 2 C, in eV", "methods_and_checks": ["Plane-wave PAW DFT in VASP 6.6.1, as the difference of total energies with and without a core hole, corrected on a surface for the hole's periodic images. Each functional takes the same structure, which r²SCAN+rVV10 in our DFT code relaxed, mostly from a learned potential's proposal. Each element's binding energies are tied to one measured line, so the functionals' agreement on their size shows little, and it's their changes between members that test them. The runs have a frozen core, and on our test molecules r²SCAN's 2p shifts of Al, Si, P and S were on average 6 to 7% larger than all-electron PySCF's, by up to 0.6 eV, and some metals' were off by as large a share or more. A small shift whose initial- and final-state parts nearly cancel can be off by a larger one. A member with unlike atoms of an element gives the sort that its note names. Unless the quantity names an element, that atom can be of another element from one member to the next, as the one that binds comes first. Outside metals each face has its own zero, its vacuum level, so a change of binding energy between faces includes that of their potentials, and spectra wouldn't show it as it stands. Members can differ in their site and coverage, and their own records have the known errors."], "members": [{"member": "amorphous HfO₂ with 6.7 F per nm²", "note": "1s of C in Hacac, bonded to H and 2 C; counted from free Hacac's C bonded to H and 2 C; its sort is unchecked against measurements", "r²SCAN": 0.84, "HSE06": 0.89, "PBEsol": 0.74}, {"member": "amorphous HfO₂ with 6.7 OH per nm²", "note": "1s of C in Hacac, bonded to H and 2 C; counted from free Hacac's C bonded to H and 2 C; its sort is unchecked against measurements", "r²SCAN": -0.47, "HSE06": -0.44, "PBEsol": -0.58}], "agreement": {"margin": 0.1, "all methods": {"on_each_member's_sign": {"agree": 2, "disagree": 0}, "on_each_pair's_order": {"agree": 1, "disagree": 0}}, "HSE06 against r²SCAN": {"on_each_member's_sign": {"agree": 2, "disagree": 0}, "on_each_pair's_order": {"agree": 1, "disagree": 0}, "mean_difference": 0.04, "mean_absolute_difference_as_percent_of_the_mean_size": 6.1, "mean_absolute_difference_in_changes_between_members_as_percent_of_their_mean_size": 1.5}, "PBEsol against r²SCAN": {"on_each_member's_sign": {"agree": 2, "disagree": 0}, "on_each_pair's_order": {"agree": 1, "disagree": 0}, "mean_difference": -0.105, "mean_absolute_difference_as_percent_of_the_mean_size": 16.0, "mean_absolute_difference_in_changes_between_members_as_percent_of_their_mean_size": 0.8}}}, {"quantity": "shift from the substrate's own line, of a surface atom that the species has changed, in eV", "methods_and_checks": ["Plane-wave PAW DFT in VASP 6.6.1, as the difference of total energies with and without a core hole, corrected on a surface for the hole's periodic images. Each functional takes the same structure, which r²SCAN+rVV10 in our DFT code relaxed, mostly from a learned potential's proposal. Each element's binding energies are tied to one measured line, so the functionals' agreement on their size shows little, and it's their changes between members that test them. The runs have a frozen core, and on our test molecules r²SCAN's 2p shifts of Al, Si, P and S were on average 6 to 7% larger than all-electron PySCF's, by up to 0.6 eV, and some metals' were off by as large a share or more. A small shift whose initial- and final-state parts nearly cancel can be off by a larger one. A member with unlike atoms of an element gives the sort that its note names. Unless the quantity names an element, that atom can be of another element from one member to the next, as the one that binds comes first. Outside metals each face has its own zero, its vacuum level, so a change of binding energy between faces includes that of their potentials, and spectra wouldn't show it as it stands. Members can differ in their site and coverage, and their own records have the known errors."], "members": [{"member": "amorphous HfO₂ with 6.7 F per nm²", "note": "4f7/2 of surface Hf bonded to 5 O and F, and to O of the species; its sort is unchecked against measurements", "r²SCAN": 0.69, "HSE06": 0.71, "PBEsol": 0.64}, {"member": "amorphous HfO₂ with 6.7 OH per nm²", "note": "4f7/2 of surface Hf bonded to 6 O, and to O of the species; its sort is unchecked against measurements", "r²SCAN": 0.32, "HSE06": 0.34, "PBEsol": 0.3}], "agreement": {"margin": 0.1, "all methods": {"on_each_member's_sign": {"agree": 2, "disagree": 0}, "on_each_pair's_order": {"agree": 1, "disagree": 0}}, "HSE06 against r²SCAN": {"on_each_member's_sign": {"agree": 2, "disagree": 0}, "on_each_pair's_order": {"agree": 1, "disagree": 0}, "mean_difference": 0.02, "mean_absolute_difference_as_percent_of_the_mean_size": 4.0, "mean_absolute_difference_in_changes_between_members_as_percent_of_their_mean_size": 0.0}, "PBEsol against r²SCAN": {"on_each_member's_sign": {"agree": 2, "disagree": 0}, "on_each_pair's_order": {"agree": 1, "disagree": 0}, "mean_difference": -0.035, "mean_absolute_difference_as_percent_of_the_mean_size": 6.9, "mean_absolute_difference_in_changes_between_members_as_percent_of_their_mean_size": 8.1}}}]}